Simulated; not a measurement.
{"formula": "LaRu2PdGa4", "space_group": "R-3m", "property": "orbital make-up of the electronic states", "method": {"name": "r²SCAN, with Löwdin's projections of the states", "program": "our DFT code", "known_error": "In our tests on 61 crystals, our DFT code and VASP agreed within 0.05 eV on a centre and 1 point on a share nine times in ten, but another choice of orbitals often changes a share by 10 to 60% of itself, and typically moves a centre by 0.1 eV, or by 0.3 for an early metal's d and 0.7 for a metal's p."}, "notes": ["Our DFT code projects the states on free atoms' orbitals, made orthogonal by Löwdin's method, and our own script averages over energy, so counts and shares are approximate.", "A shell's centre is the mean energy of the middle 80% of its filled states, over all its element's atoms, and its marks are the means around their 10% and 90% points. Its count includes its share of the bonds, so a formally empty shell has one too.", "Energies are from the Fermi level, and states are counted down to −12 eV, or −17 for La 5d, Ga 4s and Ga 4p. A shell may have gaps between its marks, so its centre is a mean and needn't be a level. Weight in a distant band can pull a mark far out, and the centre too.", "Densities of states are of both spins, and are converged to about 5%, except beside narrow peaks and in dips. Those at the Fermi level are averaged over about 0.1 eV, so beside a steep edge they take in its tail.", "The rest of the states lies in shells that aren't named, such as most elements' outer s, or in no orbital, as between the atoms. Most metals' empty p shells aren't projected on, so their neighbours' counts and shares take in part of that weight.", "The d shell of La is wide enough to take in part of the neighbours' states, so its weight in the filled states and at the Fermi level can be too high.", "The f shell of La is empty in the free atom, so its count is mixed in from other states, and its weight in the filled states and at the Fermi level depends much on the projection."], "structure": {"cell": {"a": 4.253, "c": 26.832}, "sites": [["La", "3a", 0, 0, 0], ["Ru", "6c", 0, 0, 0.2287], ["Pd", "3b", 0, 0, 0.5], ["Ga", "6c", 0, 0, 0.1297], ["Ga", "6c", 0, 0, 0.405]], "relaxed_in": "r²SCAN", "starting_structure": "a calculated one from the Alexandria database"}, "values": {"filled_shells": {"La 5d": {"electrons_per_atom": 2.1, "centre_eV": -1.88, "lower_mark_eV": -6.0, "upper_mark_eV": -0.2}, "La 4f": {"electrons_per_atom": 0.1, "centre_eV": -1.4, "lower_mark_eV": -4.2, "upper_mark_eV": -0.1}, "Ru 4d": {"electrons_per_atom": 7.5, "centre_eV": -1.91, "lower_mark_eV": -4.7, "upper_mark_eV": -0.6}, "Pd 4d": {"electrons_per_atom": 9.2, "centre_eV": -3.88, "lower_mark_eV": -6.0, "upper_mark_eV": -1.8}, "Ga 4s": {"electrons_per_atom": 1.1, "centre_eV": -6.78, "lower_mark_eV": -9.2, "upper_mark_eV": -2.7}, "Ga 4p": {"electrons_per_atom": 2.0, "centre_eV": -3.36, "lower_mark_eV": -7.7, "upper_mark_eV": -0.7}}, "states_at_the_fermi_level_per_eV_per_atom": 0.53, "mean_states_per_eV_per_atom_in_ranges_from_the_fermi_level": {"−1.5 to 0 eV": 0.87, "−0.3 to 0 eV": 0.66, "0 to 0.3 eV": 0.43, "0 to 1.5 eV": 0.45}, "shares_at_the_fermi_level_percent": {"Ru 4d": 43, "Ga 4p": 25, "La 5d": 18, "Pd 4d": 5, "La 4f": 3, "Ga 4s": 3, "the rest": 4}, "states_at_the_fermi_level_per_eV_per_atom_of_its_element": {"La 5d": 0.75, "La 4f": 0.11, "Ru 4d": 0.92, "Pd 4d": 0.2, "Ga 4s": 0.027, "Ga 4p": 0.27}}, "ground_state": {"method": "r²SCAN", "program": "our DFT code", "energy_above_hull_meV_per_atom": 102, "magnetic_order": "none"}, "notes_on_the_results": {"notes": ["Within 1.5 eV of the Fermi level the density of states, per eV and atom and averaged over about 0.1 eV, is highest (1.40) at −1.30 eV. It stays above half of that from −2.03 to −0.63 eV, which reaches beyond those 1.5 eV. Within 1.5 eV of the Fermi level it is lowest (0.30) at +0.35 eV."]}, "run_times": {"this_property": ["Our DFT code, r²SCAN single point with density of states (8 atoms, 10×10×10 k-mesh, 18×18×18 k-mesh for the density of states): 56 s on 16 vCPUs (Intel Xeon)."]}}